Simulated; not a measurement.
{"title": "Diffusion of Zn through TaC, by C vacancies", "series": ["Guests in TaC, on the C site", "Zn in conducting carbides, on a non-metal's site"], "method": "Plane-wave PAW DFT in our DFT code, in a neutral periodic cell of the ideal crystal, of fixed size, at 0 K, with no zero-point energy or spin–orbit coupling. The learned potential PET-OMat-S 1.0 proposed starting structures, and gives none of the values. r²SCAN relaxed them with quicker settings: a 2×2×2 k-mesh, a smearing of 0.2 eV, coarser grids, larger cores for a host's late metals, and plane waves that fade out around 390 eV. r²SCAN's energies are single points at those structures, on a 5×5×5 mesh (interpolated from a coarser one) with that cutoff at 390 eV and a search for lower electronic and magnetic states, and are extrapolated from a smearing of 0.1 eV to none. PBEsol, RPBE and optB86b-vdW gave single points on the coarse mesh, with spin only where r²SCAN has moments and with those structures stretched to each one's own lattice, and take r²SCAN's correction for the mesh. Tantalum has 13 valence electrons.", "search": "The potential found 6 forms and tried 37 paths between them. r²SCAN then made 7 relaxations, screened the saddles that could matter by single points, and made 3 climbing-image elastic bands, from bent starts. No saddle's vibrations were calculated. The search allows one vacancy, within 5.7 Å of the guest, and at most one host atom on a wrong site, so it leaves out clusters of vacancies. This is diffusion through the perfect lattice, while in a real film grain boundaries are often much faster.", "definitions": "The migration barrier is the highest saddle of the lowest path found on which the guest can travel without end, over the defect's lowest form. The pair has to travel as a whole, so the vacancy must also get round the guest, or leave it and come back. A binding energy is positive where the two attract. The activation energies are the highest saddle over the lone guest on its site, with and without the cost of making the vacancy, and hold at low temperature while few guests are paired. But where a vacancy costs less than the binding energy, most guests on these sites are paired in equilibrium, so the one with equilibrium vacancies counts from the pair, and equals the migration barrier. Clusters aren't allowed for. A guest that prefers another sort of site has to pay that difference too. A removed host atom goes to a reservoir at either of two limits. Each is where the host meets that pure element (body-centred cubic Ta; diamond) or, if that comes first, where the other element's vacancies cost nothing. Each method has its own limits, which are named as in r²SCAN. These are outer bounds, which ignore antisites, the host's other compounds and any that the guest would form. A relaxation volume is by how much the defect would swell a free crystal, and directions are on the conventional cell's three axes.", "known_errors": "Against measurements, the main method's activation energies with equilibrium vacancies, taken at a pure element's chemical potential or midway between the two and not at these records' narrower limits, were 51% off on average (2.25 eV, and at worst 101% too high, for Mo in MoSi₂) for 10 cases in TiC, ZrC, NbC, NiAl, MoSi₂, TiSi₂, CoSi₂ and TiN, and 9 were too high. That misses our mark for the values. The other functionals erred alike. The cell's size and the search's limits explain a part. The rest, which wasn't tested, is probably that real samples are off stoichiometry, and diffuse by clusters of defects or along boundaries. So diffusion in a real film may be many decades faster. The barrier wasn't checked apart from the other terms. In tests, a final mesh 1.6 times as dense moved 9 barriers by 0.01 eV on average (0.4% of their size, and 0.03 eV at most), and 21 vacancies' formation energies by 0.03 eV on average (1.4% of their size, and 0.13 eV at most). Cells of twice the size moved 14 barriers by 0.09 eV on average (3.0% of their size, and 0.39 eV at most), and 12 vacancies' formation energies by 0.07 eV on average (2.3% of their size, and 0.29 eV at most). VASP in our DFT code's place moved 7 barriers by 0.01 eV on average (0.3% of their size, and 0.02 eV at most), and 4 vacancies' formation energies by 0.01 eV on average (0.3% of their size, and 0.02 eV at most). The search can miss a lower path or form. Of 53 routes that a test searched again, twice as hard and with other potentials, 4 ended with a saddle or a resting form over 0.1 eV lower, and 2 with one that much higher, by up to 23% of the barrier. Binding energies are less sure in proportion. The denser mesh moved 7 of them by 0.03 eV on average (9% of their size, and 0.06 eV at most), and the larger cells moved 10 by 0.04 eV (10%, and 0.14 eV at most).", "host": {"name": "TaC", "structure": "rock salt", "space_group": "Fm-3m (225)", "r²SCAN lattice constants, Å": [4.462, 4.462, 4.462], "r²SCAN bulk modulus, GPa": 336, "supercell": "128 sites, at least 12.62 Å from their images", "formation energy, eV per atom": {"r²SCAN": -0.74, "PBEsol": -0.68, "RPBE": -0.65, "optB86b-vdW": -0.7}, "r²SCAN mean Bader charges, e": {"Ta": 2.01, "C": -2.01}, "r²SCAN chemical potentials, in eV from the pure elements'": {"Ta-rich (where C vacancies cost nothing)": {"Ta": -0.85, "C": -0.63}, "C-rich": {"Ta": -1.48, "C": 0.0}}}, "values": {"migration barrier, eV": {"r²SCAN": 3.05, "PBEsol": 3.1, "RPBE": 2.91, "optB86b-vdW": 3.13}, "vacancy's formation energy, eV": {"against pure C": {"r²SCAN": 0.63, "PBEsol": 0.43, "RPBE": 0.42, "optB86b-vdW": 0.6}, "Ta-rich (where C vacancies cost nothing)": {"r²SCAN": 0.0, "PBEsol": 0.0, "RPBE": 0.0, "optB86b-vdW": 0.0}, "C-rich": {"r²SCAN": 0.63, "PBEsol": 0.43, "RPBE": 0.42, "optB86b-vdW": 0.6}}, "activation energy with equilibrium vacancies, eV": {"Ta-rich (where C vacancies cost nothing)": {"r²SCAN": 3.05, "PBEsol": 3.1, "RPBE": 2.91, "optB86b-vdW": 3.13}, "C-rich": {"r²SCAN": 3.59, "PBEsol": 3.49, "RPBE": 3.27, "optB86b-vdW": 3.66}}, "binding energy of the lowest pair, eV": {"r²SCAN": 0.09, "PBEsol": 0.04, "RPBE": 0.06, "optB86b-vdW": 0.06}, "activation energy at a fixed concentration of vacancies, eV": {"r²SCAN": 2.96, "PBEsol": 3.06, "RPBE": 2.86, "optB86b-vdW": 3.07}, "r²SCAN binding energy of a pair 5.46 Å apart, eV": 0.05, "the path's highest hop that moves the guest": {"in which": "the guest moves 3.05 Å", "its top over the lowest pair, eV": {"r²SCAN": 3.05, "PBEsol": 3.1, "RPBE": 2.91, "optB86b-vdW": 3.13}}, "directions": "That barrier is for travel in all three dimensions.", "agreement": "r²SCAN, PBEsol, RPBE and optB86b-vdW put the migration barrier from 2.91 to 3.13 eV, a spread of 7% of r²SCAN's value."}, "rates": {"about": "Each is log₁₀ of a rate in s⁻¹, as ν exp(−E/kT) with that functional's energy. ν is 4.7 THz, the frequency in a sine-shaped well of the limiting hop's r²SCAN height, length and mass. That leaves out the entropy and the number of equivalent hops, which can add two or more decades, and an error of 0.1 eV is 0.75 decades at 400 °C.", "one pair's passages over the highest saddle": {"100 °C": {"r²SCAN": -28.6, "PBEsol": -29.2, "RPBE": -26.7, "optB86b-vdW": -29.6}, "400 °C": {"r²SCAN": -10.2, "PBEsol": -10.5, "RPBE": -9.1, "optB86b-vdW": -10.8}, "800 °C": {"r²SCAN": -1.7, "PBEsol": -1.9, "RPBE": -1.0, "optB86b-vdW": -2.0}}}, "the lowest form, in r²SCAN": {"form": "The guest is on a site of C, 0.03 Å from its centre. Empty site: C (4.4 Å from the guest).", "guest's nearest atoms' distances, Å": {"Ta": [2.39, 2.42, 2.42, 2.42, 2.42, 2.43]}, "guest's Bader charge, e": -0.95, "guest's Bader volume, Å³": 14.0, "guest's moment, μB": 0.0, "relaxation volume, Å³": 7.6, "atoms around the guest (x y z from it, Å)": "Ta 2.39 0.00 0.00; Ta -0.03 0.00 -2.42; Ta -0.03 0.00 2.42; Ta -0.03 2.42 0.00; Ta -0.03 -2.42 0.00; Ta -2.43 0.00 0.00; C 2.21 2.24 0.00; C 2.21 0.00 2.24; C 2.21 0.00 -2.24; C 2.21 -2.24 0.00; C -0.03 2.23 2.24; C -0.03 -2.24 -2.24; C -0.03 2.24 -2.24; C -0.03 -2.24 2.24; C -2.26 0.00 -2.25; C -2.26 -2.25 0.00; C -2.27 0.00 2.25; C -2.27 2.25 0.00"}, "the highest saddle, in r²SCAN": {"on a hop in which": "the guest moves 3.05 Å", "guest's nearest atoms' distances, Å": {"C": [2.11, 2.11], "Ta": [2.24, 2.24, 2.43, 2.44]}, "guest's Bader charge, e": -0.32, "guest's Bader volume, Å³": 13.6, "guest's moment, μB": 0.0, "relaxation volume, Å³": 13.9, "atoms around the guest (x y z from it, Å)": "C -1.41 -1.10 1.11; C -1.41 1.11 -1.10; Ta 0.91 -1.44 1.46; Ta 0.91 1.46 -1.44; Ta -1.69 -1.24 -1.24; Ta -1.69 1.24 1.24; Ta 3.01 -1.10 -1.10; Ta 3.00 1.12 1.12; C 3.00 1.14 -1.13; C 3.00 -1.13 1.15"}, "path": {"about": "Energies here are r²SCAN's with the quicker settings, over form A, which is the lowest with the final ones. These hops can be repeated without end, and each round advances the guest by 1.58 Å along [1 0 -1] on average.", "forms": {"A": {"energy, eV": 0.0, "form": "The guest is on a site of C, 0.03 Å from its centre. Empty site: C (4.4 Å from the guest)."}, "B": {"energy, eV": 0.11, "form": "The guest is on a site of C, 0.05 Å from its centre. Empty site: C (3.1 Å from the guest)."}, "C": {"energy, eV": 2.45, "form": "The guest is on a site of C, 0.03 Å from its centre. Empty or shared sites: C (3.1 Å from the guest), C (3.1 Å from the guest). An atom of C lies off the sites, 1.91 Å from the guest."}}, "hops": [{"from": "B", "to": "C", "in which": "an atom of C moves 1.88 Å", "top, eV": 2.73}, {"from": "C", "to": "B", "in which": "an atom of C moves 1.88 Å", "top, eV": 2.73}, {"from": "B", "to": "B", "in which": "the guest moves 3.05 Å", "top, eV": 2.89}]}, "run_times": ["r²SCAN relaxation of the perfect supercell, in our DFT code (128 atoms): 65 s on 16 vCPUs (AMD EPYC).", "r²SCAN single points at the full cutoff, on the fine mesh with a search for lower electronic states, and on the coarse mesh, in our DFT code, 7 runs (127 to 128 atoms): 602 to 1,422 s each on 16 vCPUs (AMD EPYC, Intel Xeon, Intel Xeon 6975P-C).", "single points in PBEsol, RPBE, optB86b-vdW, in our DFT code, 4 runs (127 to 128 atoms): 100 to 659 s each on 8 vCPUs (AMD EPYC, Intel Xeon).", "relaxations of a reference crystal or molecule in each functional, in our DFT code, 8 runs (1 to 8 atoms): 4 to 12 s each on 8 vCPUs (AMD EPYC).", "a search for forms and paths with the learned potential PET-OMat-S 1.0, which only proposes structures (127 atoms): 449 s on 8 vCPUs (AMD EPYC).", "a stretch of the search for the lowest path, which is many r²SCAN relaxations and elastic bands, in our DFT code (127 atoms): 1,394 s on 16 vCPUs (AMD EPYC).", "a search for single sites' forms with the learned potential PET-OMat-S 1.0, which only proposes structures, 2 runs (127 to 128 atoms): 70 to 240 s each on 4 vCPUs (Intel Xeon).", "r²SCAN relaxations of one site, in our DFT code, 2 runs (127 to 128 atoms): 63 to 203 s each on 8 vCPUs (AMD EPYC, Intel Xeon)."]}